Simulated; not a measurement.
{"material": "amorphous SiO₂/largely crystalline HfO₂ with an oxide layer of 50% Al and 50% Ge", "family": "dipole layers between amorphous silica and largely crystalline hafnia", "design": {"dopant": "Ge", "codopant": "Al", "share": 50}, "added_cations_1e14_per_cm2": {"Al": 3.63, "Ge": 3.63}, "method": "Learned potentials made this structure. NEP89 quenched the two films, and PET-MAD relaxed them, and then, with every mass set to 25 u, melted the middle of the stack at 5000 K, held it at 3200 K for 4.5 ps, cooled it to 1400 K in 9 ps and then to 100 K, and relaxed it. r²SCAN at 500 eV (PAW, Γ point, dipole correction) then relaxed it for up to 12 steps, towards 0.12 eV/Å. Atoms tagged 0 stayed where the potentials put them, and those tagged 2 moved as one body. The undoped stacks' and crystalline oxides' values were calculated beforehand in the DFT code, with the same PAW files. A threshold shift is the vacuum step of a blank, which is the same stack with a layer of HfO₂, less this stack's.", "check_against_measurements": "This method missed its check: for six elements, differences between mean shifts were 0.32 V off, where 0.25 was allowed and predicting no change gives 0.44. That supports a large change's direction, and not its size. The other quantities are unchecked. Measured with Al alone, in other stacks: +40 mV for each 10¹⁴/cm² (Suarez-Segovia et al., IEEE Electron Device Letters), and +0.12 V for 0.56 nm of its oxide (Zheng et al., IEEE Transactions on Electron Devices, 2022). No measured shift was compared for Ge.", "limits": "There is no silicon channel, gate metal or fixed charge, and the layer was put at the interface by hand. The potentials have no explicit long-range electrostatics. PET-MAD's energies favour large dipoles more than r²SCAN's do, so it probably exaggerates differences between layers. The slab's free faces can set its gap. The melt's height is fixed by an assumed volume for each oxide, which the added thickness mostly repeats.", "note": "This is one small glass. Its step scatters from glass to glass by 0.6 to 1.2 V, depending on the layer, so only the mean of many is a prediction. A state's shares are as the DFT code divides it among the atoms, and another division would give other shares.", "zero_of_the_shifts": "The blank only adds HfO₂ to HfO₂, which should shift nothing, yet its vacuum step lies 0.26 ± 0.05 V from that of the stack with no layer, for an unknown cause. So the zero of these shifts is unsure by about that much, and those from the blank were mostly more negative than the measured ones.", "threshold_shift_of_all_cells_V": {"mean": 0.237, "standard_error": 0.084, "cells": 124, "mean_from_the_stack_with_no_layer": 0.502}, "r2SCAN": {"vacuum_step_hafnia_less_silica_eV": -2.899, "slab_gap_eV": 3.044, "highest_filled_state_shares": {"Si": 0.02, "O": 0.96, "Hf": 0.0, "Al": 0.02, "Ge": 0.0}, "lowest_empty_state_shares": {"Si": 0.0, "O": 0.4, "Hf": 0.59, "Al": 0.0, "Ge": 0.01}, "threshold_shift_V": 0.986, "largest_force_left_eV_per_angstrom": 0.18, "dopants": {"Al": {"effective_coordination_number": 4.45, "oxygen_bond_angstrom": 1.818, "share_of_its_oxygens_on_Si": 0.41, "share_of_its_oxygens_on_Hf": 0.59}, "Ge": {"effective_coordination_number": 4.12, "oxygen_bond_angstrom": 1.77, "share_of_its_oxygens_on_Si": 0.31, "share_of_its_oxygens_on_Hf": 0.56}}, "Si_O_Si_bridges": 41, "oxygens_on_one_Si": 14, "O_O_bonds": 0}, "structure_from_the_learned_potentials": {"cell_angstrom": [10.5, 10.5, 29.0], "elements": "Si Si O O O O Si Si O Si Si Si O O Si O O O O O Si Si Si O Si Si O O Si Si O Si O O O O O Si Si O O O O O O O O O O O Si O Si O O O Si O O O Si O O O O O O O O Si Si O O O O O O O O Hf Hf O Hf Hf O O Hf O O Hf Hf O O O Hf O O O O O O O Hf O O Hf Hf Hf Hf O O Hf Hf O O O Hf Hf O O O O O O Hf O O Hf Hf O O O O Hf O O Hf O O O Hf O Hf O O O Al O Al O Ge Ge O Al O Ge O O O O Ge O O O O Al", "tags": "0101000101110111110101010110000011101111000110111011010110100001100110101222221122222221122112121212111111122221122122211121221212122111112211111111111111111111111111", "positions_angstrom": [[0.085, 1.847, 6.454], [1.157, 8.328, 9.568], [5.733, 1.923, 9.116], [1.694, 4.275, 11.177], [9.48, 2.924, 5.823], [9.494, 8.159, 6.394], [8.336, 3.964, 6.449], [1.504, 0.08, 11.856], [6.788, 7.422, 6.164], [3.281, 4.392, 11.181], [6.906, 1.919, 10.252], [2.88, 0.719, 14.539], [6.843, 3.628, 5.875], [4.724, 7.537, 15.006], [5.034, 6.865, 10.97], [3.716, 5.964, 11.297], [6.054, 5.806, 10.299], [7.361, 9.662, 13.067], [8.656, 5.58, 6.345], [0.752, 7.961, 14.483], [0.212, 9.227, 6.745], [0.665, 3.022, 11.323], [4.4, 2.756, 8.721], [8.382, 1.668, 13.319], [8.275, 7.118, 6.826], [8.802, 7.119, 9.955], [1.68, 9.358, 10.743], [4.267, 8.167, 5.382], [3.259, 9.254, 6.133], [3.869, 7.798, 8.501], [1.657, 8.867, 6.021], [5.261, 3.991, 6.136], [6.884, 5.728, 15.504], [8.596, 5.594, 10.459], [1.505, 0.167, 15.232], [4.216, 2.88, 5.511], [5.718, 7.681, 12.195], [7.08, 0.787, 13.087], [7.22, 4.976, 11.047], [3.7, 3.56, 9.876], [1.594, 2.156, 5.905], [10.28, 0.24, 6.258], [2.362, 7.375, 8.929], [4.712, 7.985, 9.849], [1.289, 1.496, 11.077], [8.092, 7.309, 8.446], [8.308, 1.556, 9.502], [3.982, 3.508, 12.331], [7.101, 3.435, 10.757], [3.715, 9.208, 7.703], [7.675, 5.593, 14.052], [8.085, 8.028, 11.112], [5.203, 6.975, 6.062], [7.778, 7.287, 13.842], [8.313, 3.641, 8.03], [6.077, 1.059, 14.3], [7.246, 8.183, 12.501], [0.012, 2.103, 8.055], [10.401, 7.396, 10.016], [4.516, 6.73, 7.501], [3.172, 1.799, 6.182], [5.078, 5.465, 5.436], [3.427, 1.845, 7.793], [0.161, 3.104, 12.803], [10.059, 3.367, 10.188], [3.462, 0.288, 5.625], [4.916, 3.97, 7.748], [2.749, 0.246, 12.945], [6.522, 1.037, 11.544], [9.313, 2.744, 8.924], [3.782, 6.313, 15.464], [0.502, 9.185, 8.363], [6.915, 9.664, 16.222], [4.135, 4.204, 21.805], [1.658, 2.448, 23.562], [4.467, 5.953, 23.616], [9.717, 2.446, 23.617], [1.658, 5.951, 23.563], [8.816, 4.52, 14.29], [8.775, 5.554, 18.058], [3.024, 9.45, 22.09], [6.907, 9.452, 23.561], [5.612, 7.699, 23.191], [0.36, 4.196, 23.192], [4.134, 0.701, 21.806], [1.607, 7.701, 21.604], [0.36, 7.697, 23.191], [5.243, 0.349, 17.823], [5.21, 7.939, 17.753], [0.363, 0.696, 23.192], [8.275, 9.449, 22.089], [10.204, 0.652, 18.147], [0.695, 9.459, 20.033], [9.387, 0.698, 21.804], [3.944, 2.145, 18.164], [6.857, 7.697, 21.604], [9.302, 6.253, 16.362], [1.658, 9.449, 23.562], [2.969, 8.163, 18.903], [6.909, 5.952, 23.564], [7.948, 6.03, 19.915], [5.332, 9.42, 19.86], [6.056, 4.197, 19.623], [5.378, 6.169, 19.74], [7.924, 2.465, 19.914], [1.107, 7.665, 19.433], [1.431, 4.057, 19.495], [3.023, 5.953, 22.09], [5.61, 0.699, 23.192], [4.466, 9.45, 23.616], [6.905, 2.449, 23.561], [0.622, 6.886, 16.091], [8.847, 9.636, 17.329], [9.718, 5.947, 23.614], [1.607, 4.2, 21.606], [2.69, 6.879, 16.579], [8.274, 2.447, 22.09], [8.274, 5.948, 22.089], [4.464, 2.453, 23.618], [7.958, 9.477, 19.823], [2.663, 2.435, 20.008], [0.133, 5.689, 19.01], [9.385, 4.195, 21.806], [0.064, 2.528, 19.828], [3.024, 2.452, 22.089], [6.857, 0.699, 21.605], [4.146, 4.202, 18.712], [5.609, 4.201, 23.193], [6.41, 7.765, 16.004], [6.854, 4.201, 21.606], [6.957, 4.461, 17.847], [1.607, 0.702, 21.605], [9.385, 7.698, 21.802], [6.671, 7.813, 19.499], [7.799, 7.69, 17.768], [2.492, 5.877, 19.866], [6.57, 0.601, 19.474], [9.561, 3.565, 17.67], [4.136, 7.702, 21.803], [9.717, 9.447, 23.616], [1.241, 0.765, 19.512], [1.068, 4.915, 16.034], [3.898, 6.296, 18.368], [5.357, 2.251, 19.669], [4.006, 0.158, 15.547], [0.153, 8.191, 17.687], [5.942, 4.218, 16.238], [3.227, 5.302, 14.352], [4.185, 9.458, 18.429], [0.193, 10.154, 12.762], [0.324, 9.667, 14.432], [0.535, 3.353, 16.434], [6.998, 5.23, 12.625], [9.408, 2.899, 13.924], [7.859, 0.98, 17.889], [9.164, 2.087, 18.642], [2.919, 0.299, 18.542], [10.216, 2.303, 15.405], [5.558, 3.83, 14.572], [5.32, 2.534, 16.736], [3.948, 3.676, 14.037], [4.646, 5.456, 16.604], [2.916, 2.382, 14.665], [1.787, 2.918, 17.689], [9.463, 9.713, 15.528], [5.652, 0.7, 15.953]]}, "structure_after_r2SCAN": {"cell_angstrom": [10.5, 10.5, 29.0], "elements": "Si Si O O O O Si Si O Si Si Si O O Si O O O O O Si Si Si O Si Si O O Si Si O Si O O O O O Si Si O O O O O O O O O O O Si O Si O O O Si O O O Si O O O O O O O O Si Si O O O O O O O O Hf Hf O Hf Hf O O Hf O O Hf Hf O O O Hf O O O O O O O Hf O O Hf Hf Hf Hf O O Hf Hf O O O Hf Hf O O O O O O Hf O O Hf Hf O O O O Hf O O Hf O O O Hf O Hf O O O Al O Al O Ge Ge O Al O Ge O O O O Ge O O O O Al", "tags": "0101000101110111110101010110000011101111000110111011010110100001100110101222221122222221122112121212111111122221122122211121221212122111112211111111111111111111111111", "positions_angstrom": [[0.085, 1.847, 6.454], [1.138, 8.291, 9.536], [5.733, 1.923, 9.116], [1.643, 4.332, 10.886], [9.48, 2.924, 5.823], [9.494, 8.159, 6.394], [8.336, 3.964, 6.449], [1.419, 0.07, 11.745], [6.788, 7.422, 6.164], [3.216, 4.396, 11.133], [6.902, 1.906, 10.237], [2.769, 0.539, 14.429], [6.843, 3.628, 5.875], [4.585, 7.254, 14.681], [5.02, 6.868, 10.966], [3.761, 5.914, 11.41], [6.017, 5.844, 10.207], [7.455, 9.664, 13.043], [8.656, 5.58, 6.345], [0.403, 7.834, 14.388], [0.212, 9.227, 6.745], [0.708, 3.033, 11.216], [4.4, 2.756, 8.721], [8.504, 1.701, 13.115], [8.275, 7.118, 6.826], [8.799, 7.094, 9.935], [1.638, 9.318, 10.714], [4.267, 8.167, 5.382], [3.259, 9.254, 6.133], [3.869, 7.798, 8.501], [1.657, 8.867, 6.021], [5.261, 3.991, 6.136], [6.821, 5.488, 15.357], [8.55, 5.584, 10.471], [1.449, -0.097, 15.154], [4.216, 2.88, 5.511], [5.722, 7.74, 12.145], [7.191, 0.797, 13.046], [7.14, 4.976, 10.973], [3.817, 3.601, 9.901], [1.594, 2.156, 5.905], [10.28, 0.24, 6.258], [2.362, 7.375, 8.929], [4.657, 7.996, 9.877], [1.243, 1.479, 10.945], [8.092, 7.309, 8.446], [8.306, 1.548, 9.499], [3.574, 3.332, 12.297], [7.052, 3.428, 10.747], [3.715, 9.208, 7.703], [7.6, 5.54, 13.894], [8.123, 8.015, 11.114], [5.203, 6.975, 6.062], [7.66, 7.243, 13.831], [8.313, 3.641, 8.03], [6.332, 1.082, 14.37], [7.248, 8.201, 12.463], [0.012, 2.103, 8.055], [10.4, 7.337, 9.983], [4.516, 6.73, 7.501], [3.172, 1.799, 6.182], [5.078, 5.465, 5.436], [3.427, 1.845, 7.793], [0.42, 3.115, 12.767], [9.968, 3.359, 10.237], [3.462, 0.288, 5.625], [4.916, 3.97, 7.748], [2.653, 0.217, 12.828], [6.525, 1.026, 11.548], [9.313, 2.744, 8.924], [3.588, 6.139, 15.245], [0.502, 9.185, 8.363], [6.734, 9.39, 16.115], [3.72, 3.981, 21.614], [1.244, 2.226, 23.371], [4.053, 5.731, 23.425], [9.303, 2.224, 23.426], [1.244, 5.728, 23.372], [8.864, 4.594, 13.878], [8.487, 5.379, 17.901], [2.61, 9.228, 21.898], [6.493, 9.229, 23.37], [5.198, 7.477, 23.0], [-0.054, 3.973, 23.001], [3.72, 0.479, 21.614], [1.192, 7.478, 21.413], [-0.055, 7.474, 23.0], [4.978, 0.115, 17.635], [4.932, 7.737, 17.555], [-0.051, 0.474, 23.001], [7.861, 9.227, 21.898], [9.875, 0.435, 18.014], [0.449, 9.263, 19.79], [8.973, 0.475, 21.613], [3.673, 1.926, 17.997], [6.443, 7.474, 21.413], [9.356, 5.726, 16.199], [1.244, 9.226, 23.371], [2.653, 7.896, 18.712], [6.494, 5.729, 23.373], [7.474, 5.735, 19.747], [5.019, 9.18, 19.686], [5.75, 4.015, 19.412], [4.98, 5.966, 19.515], [7.577, 2.245, 19.745], [0.786, 7.437, 19.305], [0.972, 3.891, 19.25], [2.609, 5.73, 21.899], [5.195, 0.477, 23.001], [4.052, 9.227, 23.425], [6.49, 2.226, 23.37], [0.482, 6.75, 15.991], [8.586, 9.472, 17.141], [9.303, 5.725, 23.423], [1.193, 3.977, 21.415], [2.536, 6.838, 16.293], [7.86, 2.224, 21.899], [7.86, 5.725, 21.898], [4.05, 2.23, 23.426], [7.618, 9.231, 19.58], [2.326, 2.292, 19.842], [-0.37, 5.598, 19.155], [8.97, 3.973, 21.614], [-0.286, 2.274, 19.756], [2.61, 2.229, 21.898], [6.442, 0.476, 21.414], [3.884, 3.974, 18.45], [5.195, 3.978, 23.002], [6.18, 7.507, 15.824], [6.44, 3.978, 21.415], [6.725, 4.221, 17.657], [1.193, 0.479, 21.413], [8.971, 7.476, 21.611], [6.321, 7.558, 19.286], [7.557, 7.312, 17.558], [2.136, 5.619, 19.678], [6.239, 0.381, 19.281], [9.415, 3.382, 17.674], [3.721, 7.479, 21.612], [9.303, 9.224, 23.425], [0.974, 0.61, 19.297], [1.182, 4.753, 17.051], [3.525, 6.028, 18.14], [5.046, 2.036, 19.505], [4.024, -0.052, 15.214], [-0.134, 7.95, 17.465], [5.726, 4.01, 16.063], [2.772, 5.059, 14.37], [3.899, 9.201, 18.259], [0.106, 10.156, 12.67], [0.16, 9.578, 14.309], [0.433, 3.228, 16.493], [6.785, 5.238, 12.54], [9.493, 2.974, 13.682], [7.553, 0.813, 17.698], [8.861, 1.869, 18.532], [2.708, 0.058, 18.467], [10.156, 2.452, 15.247], [5.229, 3.755, 14.413], [5.097, 2.338, 16.585], [3.605, 3.492, 13.985], [4.488, 5.338, 16.403], [2.712, 2.181, 14.744], [1.467, 2.333, 17.635], [9.311, 9.75, 15.411], [5.556, 0.574, 15.835]]}, "run_times": ["melt and quench of 2 cells with the learned potential PET-MAD, 64 runs (166 atoms): 2,075 to 5,449 s each on 4 vCPUs (AMD EPYC, Intel Xeon).", "r²SCAN relaxation, 128 runs (166 atoms): 101 to 726 s each on 16 vCPUs (AMD EPYC, Intel Xeon).", "HSE06 single point, 4 runs (166 atoms): 355 to 490 s each on 16 vCPUs (AMD EPYC)."]}